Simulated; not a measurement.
{"formula": "La2Pd3InSn4", "space_group": "P-4m2", "property": "Mössbauer parameters", "of": {"nucleus": "119Sn"}, "method": {"name": "r²SCAN", "program": "dft", "known_error": "In our tests its isomer shifts missed 27 measured ones by 0.12 mm/s on average, and its splittings were typically a quarter off, and too large for tin(II)."}, "notes": ["The parameters are for atoms at rest. Velocities are for the γ ray of 23.87 keV. The splitting has the sign of eQVzz, for the excited level's tabulated quadrupole moment Q of −132 mb (Stone, IAEA, INDC(NDS)-0833, 2021). A site's number counts its element's sites in the structure's order.", "The isomer shift is against CaSnO₃ or SnO₂, from the density at the nucleus by a straight line that is fitted to the measured shifts of 27 sites. How well it ranks similar crystals hasn't been tested.", "Spin–orbit coupling is left out, which can move the gradients at and beside In and Sn. In our tests it moved some heavy elements' by next to nothing, and Bi's in Bi₂Se₃ by over half."], "structure": {"cell": {"a": 4.539, "c": 11.472}, "sites": [["La", "2g", 0, 0.5, 0.2583], ["Pd", "1a", 0, 0, 0], ["Pd", "2g", 0, 0.5, 0.6266], ["In", "1b", 0.5, 0.5, 0], ["Sn", "1c", 0.5, 0.5, 0.5], ["Sn", "1d", 0, 0, 0.5], ["Sn", "2g", 0, 0.5, 0.8532]], "relaxed_in": "r²SCAN", "starting_structure": "a calculated one from the Alexandria database"}, "values": {"sites": {"Sn1": {"isomer_shift_mm_per_s": 1.77, "quadrupole_splitting_mm_per_s": 1.23, "Vzz_1e21_V_per_m2": -14.8, "asymmetry": 0, "Vzz_axis": "along c"}, "Sn2": {"isomer_shift_mm_per_s": 1.78, "quadrupole_splitting_mm_per_s": 1.24, "Vzz_1e21_V_per_m2": -14.9, "asymmetry": 0, "Vzz_axis": "along c"}, "Sn3": {"isomer_shift_mm_per_s": 1.79, "quadrupole_splitting_mm_per_s": -0.44, "Vzz_1e21_V_per_m2": 5.27, "asymmetry": 0.25, "Vzz_axis": "at right angles to c"}}, "mean_isomer_shift_mm_per_s": 1.78}, "ground_state": {"method": "r²SCAN", "program": "dft", "energy_above_hull_meV_per_atom": 27, "magnetic_order": "none"}, "notes_on_the_results": {"notes": ["By Löwdin's projections, Sn1's valence shell holds 1.37 s and 2.80 p electrons, of which the p orbital along the axis of Vzz holds 1.08 electrons, and the two across it 0.86 each on average; Sn2's valence shell holds 1.38 s and 2.79 p electrons, of which the p orbital along the axis of Vzz holds 1.08 electrons, and the two across it 0.86 each on average; Sn3's valence shell holds 1.30 s and 2.92 p electrons, of which the p orbital along the axis of Vzz holds 0.91 electrons, and the two across it 1.01 each on average. These counts move charge from anions to cations, so they compare only between sites with like neighbours, and to about 0.03 electron. In our tests such counts followed large changes of a gradient, but not always those of about 10%. In a few test crystals an s electron was worth about +3.6 mm/s of shift, and a p electron −0.4."]}, "run_times": {"this_property": ["r²SCAN single point with electric field gradients (10 atoms, 1,620 k-points): 29 s on 16 vCPUs (AMD EPYC).", "r²SCAN single point with electric field gradients (10 atoms, 784 k-points): 58 s on 4 vCPUs (AMD EPYC).", "r²SCAN single point (10 atoms, 384 k-points): 48 s on 4 vCPUs (AMD EPYC).", "Together these used 15 vCPU-minutes."]}}